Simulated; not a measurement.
{"film": "amorphous Ga–Zn oxide (Ga:Zn = 1:2)", "defect": "an oxygen vacancy", "method": "Plane-wave PAW DFT in VASP 6.6.1, with the potentials In_d, Ga_d_GW, Zn, O and H, at 450 eV, in a periodic amorphous cell of about 72 metal atoms, made self-consistent at the one k-point (¼, ¼, ¼). Each run begins with a rough one in PBEsol, which in a charged cell gives a BRMIX warning, as it starts from neutral atoms. Every run is a single point at a structure that r²SCAN relaxed in our DFT code, in a cell that a learned potential had quenched. A defect's structure is a minimum from a search about one site. It needn't be the lowest there, nor its charge the stable one. The cell has one defect for about 100 O, and a uniform background cancels any charge. Its O are matched to the perfect film's by the least movement, which also names any vacant site, and a distance from the defect is from the nearest of that site and its H. r²SCAN and LAK are meta-GGAs, and HSE06 is a screened hybrid. A shift is a core electron's binding energy, as XPS sees it, less its element's mean in the perfect cell. An initial-state shift has no hole, and is that of the depth of r²SCAN's 1s level, for the metals too. A shift with the hole comes from the cost in total energy of taking an electron from one atom's O 1s, In 3d, Ga 2p or Zn 2p shell and out of the cell, while the valence electrons relax, without spin, and the atoms and the other core electrons are held. That cost less the 1s level's depth is set against its mean over eight O, or two atoms of that metal, drawn at random from the perfect cell, and the difference is added to the initial-state shift. A defect's cell is aligned with the perfect one on the levels of the half of the atoms that lie furthest from the defect. The atoms described are any hydroxyl's O, the nearest metal to any H on metal and, where electrons are trapped, the nearby metal or pair of metals whose spheres gain most s electrons in r²SCAN. Beside an H, those must also match the metals that hold the electrons in our DFT code. If that leaves no O or no metal, the most changed one is added, which is that within 4 Å whose 1s level the defect moves most, up or down. In, Ga and Zn count as bonded to O within 2.65, 2.35 and 2.5 Å, and to H within 2.45, 2.2 and 2.25, and H to O within 1.3.", "film's_making": "The film is modelled by 7 cubic, periodic and stoichiometric cells of 156 atoms, with no surface and no hydrogen of their own. A learned potential cooled each from a melt, at 30 K/ps from 1,900 to 700 K, at no pressure. Most compositions were cooled more slowly, but those like this one then tend to crystallise. 1 more of this film's cells was dropped for beginning to crystallise. r²SCAN relaxed the cells to zero pressure, though a cube keeps a shear stress of about 1 GPa, and aged them: it put a vacancy (neutral, and +2) or a proton at each O, or a hydride beside each metal atom, relaxed, undid that and relaxed again, and kept any form that was over 0.04 eV lower with no O–O or metal–metal bond. A wider search can still find lower ones. A sputtered or ALD film isn't made so, and its structure may differ.", "known_errors": "An initial-state shift can have the wrong sign beside a defect: in our first 450 or so defects, r²SCAN's hole added 0.4 to 1.0 eV at a hydroxyl, and took 0.3 to 1.0 eV from a metal with trapped electrons, 0.2 ± 0.1 from a hydride's metal and 0.1 ± 0.2 from an O beside a vacancy. Beside a charged defect that was alone, with no free carriers, the shifts would be roughly 0.2 eV higher for each positive charge and lower for each negative one, which can be 100% of them, and that isn't added. The few drawn atoms leave the zero of the shifts with a hole unsure by about 0.04 eV, or 8% of a shift of 0.5 eV. In five defects' cells, a cutoff of 600 eV or four k-points moved r²SCAN's shifts by at most 0.01 eV, or 2% of their mean size. Between gases, such shifts were within about 5% of those of PySCF with all electrons, though each metal had only two or three gases. No larger cell was tried, and no second code has repeated a film.", "lab_check": "Against hydroxyls' measured O 1s shifts in eight crystalline hydroxides and oxyhydroxides, r²SCAN's were 14% (0.16 eV) off on average, mostly too small, which passes our bar of 25%. LAK's and HSE06's were 12% off. In amorphous InGaZnO₄, ZnGa₂O₄ and ZnAl₂O₄, seven separations of O 1s from a metal's line, less the same in that metal's own oxide, were 92% (0.23 eV) off in r²SCAN, which misses that bar, though the sources themselves scatter by 0.1 to 0.3 eV. The shifts of metal–metal bonds in GaSe and InSe had the right sign and were 33% too small, but are too few for a test. No shift at a vacancy or a hydride was checked.", "series": "XPS shifts: oxygen vacancies in amorphous Ga–Zn oxide (Ga:Zn = 1:2)", "cell": {"name": "cell 3, site 124", "atoms_with_no_defect": "Ga24 Zn48 O84", "side_Å": 12.61, "film's_density_g/cm³": 5.14}, "charge": "+2", "metals_about_the_vacant_site_in_the_perfect_film": "GaZn3", "atoms_within_4_Å_of_the_defect_or_described_below,_by_their_numbers_in_this_cell,_xyz_in_Å": "the vacant site: 0.00 0.00 0.00; O 124: 0.58 1.61 0.85; Zn 43: 2.11 0.97 -0.19; Zn 24: 0.28 0.53 2.36; O 111: 1.78 -0.20 -1.95; Zn 34: -2.32 -0.13 1.37; O 149: -1.13 -0.85 2.56; Ga 17: 0.70 -1.67 -2.33; O 74: 0.38 -2.81 -0.91; O 97: -0.14 1.90 -2.66; O 90: -2.73 1.35 -1.64; O 76: -2.48 1.79 1.63; Ga 11: 0.79 3.41 0.38; Zn 52: -2.41 2.68 -0.18; Ga 14: 1.38 1.16 -3.25; O 137: -0.66 -1.38 -3.41; O 122: 2.75 -2.45 0.78; O 110: -3.67 -0.91 0.38; O 93: 2.34 2.97 -0.58; O 128: 3.80 0.28 0.33; O 133: 1.71 0.08 3.55", "atoms": [{"line": "O 1s of atom 76", "is": "the most changed O within 4 Å", "neighbours_(and_how_many_O_each_metal_has)": "Zn at 1.94 Å (3 O), Ga at 1.95 Å (4 O), Zn at 2.02 Å (4 O), Zn at 2.14 Å (5 O)", "from_the_defect_Å": 3.47, "in_the_perfect_film": "Ga at 1.97 Å (5 O), Zn at 1.97 Å (4 O), Zn at 1.99 Å (4 O), Zn at 2.08 Å (5 O)", "moved_from_there_Å": 0.14, "initial-state_shift_in_r²SCAN_eV": 0.65, "of_which_the_change_from_the_perfect_film_eV": 0.43, "shift_with_the_hole_eV": {"r²SCAN": 0.38, "LAK": 0.39, "HSE06": 0.41}}, {"line": "Zn 2p of atom 34", "is": "the most changed metal within 4 Å", "neighbours": "O at 1.83, 1.85 and 1.94 Å; nearest metal Zn at 2.86 Å", "from_the_defect_Å": 2.7, "in_the_perfect_film": "O at 1.91, 1.93, 1.97 and 2.20 Å; nearest metal Zn at 2.62 Å", "moved_from_there_Å": 0.51, "initial-state_shift_in_r²SCAN_eV": 1.0, "of_which_the_change_from_the_perfect_film_eV": 0.71, "shift_with_the_hole_eV": {"r²SCAN": 0.81, "LAK": 0.81, "HSE06": 0.87}}], "other_atoms_within_4_Å": {"columns": "the atom (and its neighbours), its distance from the defect in Å, its initial-state shift in r²SCAN, and the change in that from the perfect film, in eV", "rows": ["O 124 (GaZn2, was Ga2Zn2) 1.92 0.00 0.11", "Zn 43 (4 O) 2.33 0.29 -0.43", "Zn 24 (4 O) 2.44 0.05 -0.37", "O 111 (Ga2Zn2) 2.65 0.91 0.17", "O 149 (Zn4) 2.93 0.17 0.40", "Ga 17 (4 O) 2.95 1.07 0.56", "O 74 (Ga3) 2.98 1.07 0.20", "O 97 (Ga2Zn) 3.28 -0.10 -0.02", "O 90 (Ga2Zn) 3.45 0.58 0.05", "Ga 11 (4 O) 3.52 0.29 0.05", "Zn 52 (4 O) 3.61 0.31 0.01", "Ga 14 (4 O) 3.72 -0.13 -0.12", "O 137 (GaZn2) 3.74 0.20 0.11", "O 122 (Ga2Zn) 3.77 0.25 0.14", "O 110 (GaZn3) 3.80 0.68 0.23", "O 93 (GaZn3) 3.82 0.07 -0.37", "O 128 (GaZn2) 3.82 -0.08 -0.04", "O 133 (Zn4) 3.94 -0.42 -0.28"]}, "initial-state_shifts_in_r²SCAN_of_the_cell's_83_O": {"mean_change_from_the_perfect_film_of_the_13_within_4_Å_eV": 0.09, "greatest_eV": {"here": 1.52, "at_the_same_sites_in_the_perfect_film": 0.91}, "number_over_+0.8_eV": {"here": 6, "at_the_same_sites_in_the_perfect_film": 3}}, "rough_addition_to_the_shifts_beside_the_defect_if_it_were_alone,_with_no_background_or_free_carriers,_as_a_point_charge_in_the_film's_calculated_static_permittivity_eV": 0.5, "mean_seconds_for_one_hole_on_16_vCPUs,_with_the_last_two_starting_from_r²SCAN's_orbitals": {"the start in PBEsol": 212, "r²SCAN": 285, "LAK": 294, "HSE06": 2074}, "run_times": ["r²SCAN ground state, with core levels and field gradients, in VASP, 2 runs (155 to 156 atoms): 326 to 485 s each on 16 vCPUs (AMD EPYC, Intel Xeon).", "single points with a core hole in r²SCAN, then LAK, then HSE06, in VASP, 2 runs (155 atoms): 2,151 to 3,580 s each on 16 vCPUs (AMD EPYC, Intel Xeon).", "LAK ground state, with core levels and field gradients, in VASP (155 atoms): 545 s on 16 vCPUs (AMD EPYC).", "HSE06 ground state, with core levels and field gradients, in VASP (155 atoms): 2,922 s on 16 vCPUs (AMD EPYC)."]}